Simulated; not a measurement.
{"formula": "RbAgCdCl4", "space_group": "P2_1/m", "property": "refractive index and optical absorption", "method": {"name": "r²SCAN+rVV10 by independent particles, moved to HSE06's gap, without excitons, local fields, phonons or spin–orbit coupling", "program": "dft", "known_error": "In our tests on 54 crystals with direct gaps over 1.2 eV, it missed the refractive index measured below the gap by 3% on average, while Abbe numbers were about a quarter too high, and absorption near the edge was often only half the measured."}, "notes": ["The onsets share the error of HSE06's gap. In our tests on 80 compounds of Cu or Ag, HSE06 missed the measured gap by 0.35 eV on average, and was usually too narrow.", "The remaining notes are on the crystal's structure and ground state.", "r²SCAN+rVV10 puts Cu's and Ag's filled d levels too high, so such a compound's gap is typically 1 to 2 eV too narrow, and can close."], "structure": {"cell": {"a": 6.384, "b": 7.018, "c": 8.86, "beta": 103.9}, "sites": [["Rb", "2e", 0.2226, 0.25, 0.0481], ["Ag", "2e", 0.1581, 0.25, 0.5183], ["Cd", "2e", 0.7523, 0.25, 0.6633], ["Cl", "2e", 0.498, 0.25, 0.4108], ["Cl", "2e", 0.6545, 0.25, 0.9137], ["Cl", "4f", 0.0461, -0.0022, 0.7135]], "relaxed_in": "r²SCAN+rVV10", "starting_structure": "a calculated one from the Alexandria database"}, "values": {"refractive_index_at_long_wavelengths": 1.75, "electronic_permittivity": 3.07, "refractive_index_at_589_nm": 1.78, "refractive_index_at_589_nm_by_polarisation": {"along b": 1.76, "perpendicular to the bc plane": 1.78, "along c": 1.81}, "birefringence_at_long_wavelengths": 0.045, "birefringence_at_589_nm": 0.047, "abbe_number": 37, "onset_of_direct_absorption_at_1_per_μm_eV": 4.4, "onset_above_band_gap_eV": 0.62, "onset_of_direct_absorption_at_10_per_μm_eV": 5.69, "direct_absorption_at_589_nm_per_μm": 0, "efficiency_of_an_ideal_solar_cell_0.5_μm_thick_by_direct_absorption_percent": 0.0}, "ground_state": {"method": "r²SCAN+rVV10", "program": "dft", "energy_above_hull_meV_per_atom": 84, "magnetic_order": "none"}, "notes_on_the_results": {"notes": ["Every transition is moved up by 1.00 eV, which makes the least direct gap 3.81 eV, as in HSE06. The band gap in HSE06 is 3.78 eV, and without phonons nothing is absorbed between the two.", "The transition across r²SCAN+rVV10's least direct gap, at Γ, is forbidden or nearly so: its Kane energy 2|p|²/m is under 0.01 eV. The first transition at that point whose mean Kane energy is 1 eV or more lies 0.78 eV higher.", "Direct absorption that is under 1 per μm, but can still matter in a thick piece, begins at the least direct gap of 3.81 eV.", "Some polarisation reaches 1 per μm at 4.34 eV, and at 4.86 eV all of them do, a spread of 0.52 eV. The first polarisation lies at 3° from a and the last nearly perpendicular to the ab plane, 90° apart.", "Up to 11 eV, the mean ε₂, smoothed by 0.1 eV, has peaks of 4.9 at 9.0 eV and 3.6 at 10.5 eV."]}, "run_times": {"this_property": ["HSE06 single point with band energies (14 atoms, 24 k-points, bands at 5 k-points): 86 s on 16 vCPUs (Intel Xeon).", "r²SCAN+rVV10 single point with independent-particle optics (14 atoms, 48 k-points, 24-point k-mesh for the optics, 145 bands, k·p interpolation between the k-points): 2.0 min on 4 vCPUs (Intel Xeon).", "r²SCAN+rVV10 single point with independent-particle optics (14 atoms, 48 k-points, 1 k-point for the optics, 30 empty bands): 67 s on 4 vCPUs (Intel Xeon).", "Together these used 35 vCPU-minutes."]}}